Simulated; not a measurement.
{"formula": "EuSnTeO6", "space_group": "P312", "property": "electric field gradients and quadrupole couplings", "method": {"name": "r²SCAN", "program": "dft", "known_error": "In our tests on 74 crystals, none a known magnet or with a U, 83 quadrupole couplings lay typically 10% from the measured ones, but small ones can be far off, and in four salts with nearly degenerate d orbitals Fe's Mössbauer splittings were mostly 1.6 to 3 times too large."}, "notes": ["The gradients are for atoms at rest. Vzz is the tensor's principal value of largest size. A coupling is the size of eQVzz/h, for the isotope's tabulated quadrupole moment Q (Stone, IAEA, INDC(NDS)-0833, 2021).", "Spin–orbit coupling is left out, which can move the gradients at and beside Eu, Sn and Te. In our tests it moved some heavy elements' by next to nothing, and Bi's in Bi₂Se₃ by over half.", "We haven't compared a gradient at Eu with measurement, so the known error doesn't cover it.", "The gradients are those of the magnetic state, whose order, uneven filling of the orbitals or slight distortion can give a site a gradient or an asymmetry that the structure's symmetry forbids. Where it makes a site's atoms differ, the largest is given. An NQR line leaves out the hyperfine field of that order, which would split it.", "The remaining notes are on the crystal's structure and ground state.", "r²SCAN can make the volume of a compound of divalent Eu 5% too small.", "r²SCAN can choose the wrong magnetic order in a metal."], "caution": "Some of these results are doubtful; see the notes after them.", "structure": {"cell": {"a": 5.349, "c": 5.229}, "sites": [["Eu", "1a", 0, 0, 0], ["Sn", "1d", "1/3", "2/3", 0.5], ["Te", "1f", "2/3", "1/3", 0.5], ["O", "6l", 0.3803, 0.0163, 0.7109]], "relaxed_in": "r²SCAN", "starting_structure": "a calculated one from the Alexandria database"}, "values": {"sites": {"Eu": {"Vzz_1e21_V_per_m2": -5.58, "asymmetry": 0.08, "isotope": "151Eu", "quadrupole_coupling_size_MHz": 122, "highest_NQR_line_MHz": 36.5}, "Sn": {"Vzz_1e21_V_per_m2": 5.89, "asymmetry": 0.0}, "Te": {"Vzz_1e21_V_per_m2": 2.93, "asymmetry": 0.0}, "O": {"Vzz_1e21_V_per_m2": 10.1, "asymmetry": 0.77, "Vzz_axis": "at 18° to its shortest bond (to Te)", "isotope": "17O", "quadrupole_coupling_size_MHz": 6.22, "highest_NQR_line_MHz": 1.71}}}, "ground_state": {"method": "r²SCAN", "program": "dft", "energy_above_hull_meV_per_atom": 55, "magnetic_order": "antiferromagnetic", "kind_of_order_is_decided_in_this_method": false}, "notes_on_the_results": {"notes": ["By Löwdin's projections, O's p orbital along the axis of Vzz holds 1.50 electrons, and the two across it 1.77 each on average. These counts move charge from anions to cations, so they compare only between sites with like neighbours, and to about 0.03 electron. In our tests such counts followed large changes of a gradient, but not always those of about 10%.", "At Eu, Sn and Te, a coarser mesh of k-points may change the gradient by up to a quarter, or by 0.04 × 10²¹ V/m² where it is small.", "The remaining notes are on the crystal's structure and ground state.", "The magnetic order is undecided, since the lowest states are too close to rank with confidence.", "r²SCAN puts europium's filled 4f states too high, which often closes a gap. In that functional the crystal's electrons nearly fill whole bands, so the real one may well be a semiconductor.", "Spin–orbit coupling takes the ground state's density of states at the Fermi level from 0.34 to 0.72 per eV per atom. So large a change may come from a sharp peak, and is then unreliable."]}, "run_times": {"this_property": ["r²SCAN single point with electric field gradients, 2 runs (18 atoms, spin-polarised): 3.2 min (336 k-points) and 3.6 min (720 k-points) on 16 vCPUs (AMD EPYC).", "r²SCAN single point (18 atoms, 768 k-points, spin-polarised): 4.6 min on 32 vCPUs (AMD EPYC).", "Together these used 4.3 vCPU-hours."]}}